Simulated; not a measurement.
{"formula": "Pr2(HPO3)3·H2O", "space_group": "P2_1/c", "property": "relaxed structure and formation energy", "method": {"name": "r²SCAN", "program": "our DFT code", "known_error": "On compounds of trivalent lanthanides with 4f in the core in our tests, it missed measured volumes by 1.5% and five formation enthalpies by 0.1 eV per atom on average. Its competing phases and elements may have used any of our builds. Put on one zero, their energies agreed within 0.13 meV per atom in nine of ten, but about one magnetic run in fifty ended in another state."}, "notes": ["The hull is built from a list of measured and predicted phases of these elements, in the same method. Most of those were relaxed by a learned potential and then loosely by DFT, which in a few left the potential's cell as it was.", "The formation energy leaves out zero-point energy, which matters with so much hydrogen.", "A label such as Pr1 counts that element's sites, in the structure's order.", "Our list of phases has no other structure of this formula, so none was compared.", "Pr is calculated as trivalent, with its 4f electrons held in the core, so their moment and levels are left out. Its PAW file is pslibrary's, regenerated with an added f projector that was set by agreement with VASP.", "Holding 4f in the core leaves false steps in formation energy from one lanthanide to the next. In our tests against measurement, and relative to La₂O₃, the sesquioxides in plain r²SCAN are bound too weakly by 0.4 eV for each Pr, 0.25 for Nd and 0.1 for Sm, and too strongly by up to 0.1 for Tb to Er and 0.2 for Tm. Gd's and Lu's, with 4f in the valence, are 0.15 and 0.2 too weak on that scale. The steps are smaller in alloys. The energy above the hull mostly cancels these steps. A frozen 4f shell overstates the lanthanides' contraction. In our r²SCAN tests against measured cells, insulators' volumes were typically 2% too large with Pr or Nd and 1 to 2% too small with Dy to Tm, against 0.5% too large with Y, La or Lu. Pr's filled 4f level can really lie above the anions' bands, and narrow the gap greatly. Pr₂O₃'s measured optical gap is 3.9 eV (quoted by Boust et al., arXiv:2110.00400), while in our test HSE06 gave 5.3 with Pr's 4f shell frozen.", "The gap in r²SCAN is usually too narrow, unless a real 4f level lies inside it."], "structure": {"cell": {"a": 9.631, "b": 8.044, "c": 13.61, "beta": 113.48}, "sites": [["Pr", "4e", 0.0903, 0.2132, 0.4621], ["Pr", "4e", 0.317, 0.0791, 0.2676], ["H", "4e", 0.1439, 0.7452, 0.3335], ["H", "4e", 0.2788, 0.0714, 0.83], ["H", "4e", 0.3057, 0.7297, 0.5213], ["H", "4e", 0.3607, 0.0308, 0.7516], ["H", "4e", 0.5026, 0.6075, 0.4795], ["P", "4e", 0.0446, 0.6157, 0.3286], ["P", "4e", 0.2679, 0.6951, 0.1], ["P", "4e", 0.4447, 0.2488, 0.0542], ["O", "4e", 0.057, 0.1681, 0.1144], ["O", "4e", 0.061, 0.0883, 0.2897], ["O", "4e", 0.14, 0.0363, 0.8795], ["O", "4e", 0.1444, 0.564, 0.0445], ["O", "4e", 0.1925, 0.6719, 0.6434], ["O", "4e", 0.3361, 0.1893, 0.1053], ["O", "4e", 0.3451, 0.1167, 0.7974], ["O", "4e", 0.3431, 0.1557, 0.453], ["O", "4e", 0.4114, 0.6181, 0.181], ["O", "4e", 0.4179, 0.6599, 0.8707]], "relaxed_in": "r²SCAN", "before_relaxation": {"source": "a measured one from the Crystallography Open Database", "space_group": "P2_1/c", "cell": {"a": 9.62, "b": 8.005, "c": 13.357, "beta": 112.62}, "sites": [["Pr", "4e", 0.0907, 0.2123, 0.4621], ["Pr", "4e", 0.3192, 0.0777, 0.2681], ["H", "4e", 0.1316, 0.7306, 0.3096], ["H", "4e", 0.2381, 0.0646, 0.7984], ["H", "4e", 0.2987, 0.7466, 0.5153], ["H", "4e", 0.4063, 0.0048, 0.7943], ["H", "4e", 0.4982, 0.6206, 0.4885], ["P", "4e", 0.0419, 0.6153, 0.3281], ["P", "4e", 0.2675, 0.6966, 0.0985], ["P", "4e", 0.4452, 0.2486, 0.0543], ["O", "4e", 0.0598, 0.1718, 0.1147], ["O", "4e", 0.0635, 0.0885, 0.2905], ["O", "4e", 0.1353, 0.0373, 0.8799], ["O", "4e", 0.144, 0.5639, 0.0458], ["O", "4e", 0.1925, 0.6705, 0.6425], ["O", "4e", 0.3381, 0.188, 0.1061], ["O", "4e", 0.3404, 0.114, 0.7951], ["O", "4e", 0.3433, 0.1564, 0.4525], ["O", "4e", 0.4125, 0.6209, 0.1775], ["O", "4e", 0.4176, 0.6575, 0.8714]]}}, "values": {"formation_energy_eV_per_atom": -2.245, "energy_above_hull_meV_per_atom": 29, "band_gap_eV": 6.24, "gap_is_direct": false, "least_direct_gap_eV": 6.26, "density_g_per_cm3": 3.71, "volume_Å3_per_atom": 12.09, "magnetic_order_without_4f_moments": "none", "dimensions_of_bonding": 3, "is_polar": false, "nearest_neighbours_Å": {"H–O": 0.98, "H–P": 1.4, "P–O": 1.5, "Pr–O": 2.35}, "neighbours": {"Pr1 and Pr2": "8 O at 2.35 to 2.69 Å", "H1, H3 and H5": "1 P at 1.40 Å", "H2 and H4": "1 O at 0.98 Å, facing 1 O at 1.72 to 1.74 Å (O–H···O 166 to 173°)", "P1, P2 and P3": "1 H at 1.40 Å and 3 O at 1.50 to 1.54 Å", "O1, O2, O4, O5, O6 and O8": "1 P at 1.53 to 1.54 Å and 2 Pr at 2.42 to 2.69 Å", "O3, O9 and O10": "1 P at 1.50 to 1.52 Å and 1 Pr at 2.35 to 2.45 Å", "O7": "2 H at 0.98 Å (109° apart) and 1 Pr at 2.48 Å"}, "lowest_mixture_of_other_formulas": [{"formula": "PrPO4", "space_group": "P2_1/c", "share_of_atoms": 0.6, "formation_energy_eV_per_atom": -3.246, "structure_is_from": "the Materials Project"}, {"formula": "(H3PO4)2·H2O", "space_group": "P2_1/c", "share_of_atoms": 0.211, "formation_energy_eV_per_atom": -1.527, "structure_is_from": "the Materials Project"}, {"formula": "PH3", "space_group": "Pnma", "share_of_atoms": 0.111, "formation_energy_eV_per_atom": -0.032, "structure_is_from": "our own calculations"}, {"formula": "H2", "share_of_atoms": 0.078}], "energy_above_that_mixture_meV_per_atom": 29}, "measured": ["Measured at an unlisted temperature: a = 9.620 Å, b = 8.005 Å, c = 13.357 Å and β = 112.62° (Foulon et al., Acta Crystallographica C, 1993; COD 2002025). The relaxed volume is 1.9% larger. In the measured cell, the relaxed fractional coordinates put every atom but H within 0.06 Å of its measured place, and every H within 0.61 Å. A measured place of H is often rough, above all where it was found with X-rays, which hardly see H and put it too near the atom that it is bonded to.", "Measured: volume 11.94 Å³/atom (diffraction).", "Measured: volume 11.87 Å³/atom (diffraction)."], "notes_on_the_results": {"notes": ["DFT reaches this structure both by itself and after a learned potential has taken the relaxation's first steps. No distortion of lower symmetry was looked for, except any that an order of spins or orbitals brings, so the crystal may be unstable against one.", "Through its 8 O, Pr1 shares edges with 3 Pr and 2 P, and corners with 1 Pr and 4 P. Through its 8 O, Pr2 shares edges with 2 Pr and 1 P, and corners with 1 Pr and 5 P. Through its 3 O, each P shares an edge with 1 Pr, and corners with 3 Pr.", "The formation energy is relative to double hcp Pr, H₂ molecules, black P (measured enthalpies usually start from red P or else from white P, which lies higher) and O₂ molecules.", "The relaxed crystal is itself among the listed phases, one from the Materials Project, and the Materials Project or the COD lists a sample in its space group.", "No moments survive from a start with parallel spins.", "The band gap is indirect, from the zone-boundary point k = (0.5, 0.5, 0) to the zone-boundary point k = (0.5, 0, 0). The least direct gap lies at the zone-boundary point k = (0.5, 0, 0). Here k is in the reciprocal axes of the conventional cell."]}, "run_times": {"relaxation_and_ground_state": ["The learned potential PET-OMat, first guess at the structure, which DFT may not use (80 atoms): 23 s on 4 vCPUs (AMD EPYC).", "Our DFT code, r²SCAN single point, 3 runs (80 atoms): from 22 s (12 k-points, spin-polarised) to 26 s (40 k-points) on 16 vCPUs (AMD EPYC), summing to 70 s.", "Our DFT code, r²SCAN relaxation, 2 runs (80 atoms): 26 s (12 k-points, 8 steps) and 26 s (8 k-points, 9 steps) on 16 vCPUs (AMD EPYC).", "Our DFT code, r²SCAN single point with band energies, 3 runs (80 atoms, 12 k-points): from 26 s (bands at 44 k-points) to 34 s (bands at 23 k-points) on 16 vCPUs (AMD EPYC), summing to 89 s.", "Together these used 58 vCPU-minutes."]}}